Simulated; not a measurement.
{"formula": "Rb2NbO2F3", "space_group": "Pnma", "property": "relaxed structure and formation energy", "method": {"name": "r²SCAN", "program": "dft", "known_error": "On oxides and halides in our tests, it missed measured formation enthalpies by 0.07 eV per atom and volumes by 1% on average. Its competing phases and elements may have used any of our builds. Put on one zero, their energies agreed within 0.13 meV per atom in nine of ten, but about one magnetic run in fifty ended in another state."}, "notes": ["A learned potential took the relaxation's first steps, and DFT finished it. No distortion of lower symmetry was looked for, except any that an order of spins or orbitals brings, so the crystal may be unstable against one.", "The hull is built from a list of measured and predicted phases of these elements, in the same method. Most of those were relaxed by a learned potential and then loosely by DFT, which in a few left the potential's cell as it was.", "In our tests the cohesive energies of 22 transition metals missed by 0.4 eV per atom on average, and a compound carries its elements' errors in proportion.", "A label such as Rb1 counts that element's sites, in the structure's order.", "The formation energy is relative to bcc Rb, bcc Nb, O₂ molecules and F₂ molecules.", "Our list of phases has no other structure of this formula, so none was compared.", "In a wide-gap oxide of Ti, V, Nb, Ta, Mo or W, the gap in r²SCAN is typically 0 to 15% below the measured edge of absorption, by our tests."], "values": {"formation_energy_eV_per_atom": -3.1, "energy_above_hull_meV_per_atom": 0, "cohesive_energy_eV_per_atom": 5.13, "band_gap_eV": 3.63, "gap_is_direct": true, "least_direct_gap_eV": 3.63, "density_g_per_cm3": 4.21, "volume_Å3_per_atom": 17.38, "magnetic_order": "none", "dimensions_of_bonding": 3, "is_polar": false, "nearest_neighbours_Å": {"Nb–O": 1.77, "Nb–F": 2.02, "Rb–F": 2.84}, "neighbours": {"Rb1": "6 F (2 at 2.84, 2 at 2.85 and 2 at 3.32 Å) and 4 O (2 at 2.96 and 2 at 3.25 Å)", "Rb2": "7 F (6 at 2.84 to 2.96 and 1 at 3.43 Å) and 4 O (1 at 2.90, 2 at 3.30 and 1 at 3.31 Å)", "Nb": "3 O (1 at 1.77 and 2 at 1.95 Å) and 3 F (2 at 2.02 and 1 at 2.18 Å) [NbO₃F₃ octahedron, uneven bonds, angles 81 to 98°]", "O1": "2 Nb at 1.95 Å (180° apart) and 4 Rb (2 at 3.25 and 2 at 3.30 Å)", "O2": "1 Nb at 1.77 Å and 4 Rb (1 at 2.90, 2 at 2.96 and 1 at 3.31 Å)", "F1": "1 Nb at 2.18 Å and 5 Rb (2 at 2.85, 2 at 2.96 and 1 at 3.43 Å)", "F2": "1 Nb at 2.02 Å and 4 Rb (2 at 2.84, 1 at 2.91 and 1 at 3.32 Å)"}, "shortest_distances_of_other_pairs_Å": {"Rb–Nb": 3.74, "Rb–Rb": 3.86, "Nb–Nb": 3.89}, "lowest_mixture_of_other_formulas": [{"formula": "Rb3NbOF6", "space_group": "P2_12_12_1", "share_of_atoms": 0.664, "formation_energy_eV_per_atom": -3.211, "structure_is_by_analogy": true}, {"formula": "Rb5Nb4O12F", "space_group": "P2_1/c", "share_of_atoms": 0.284, "formation_energy_eV_per_atom": -2.752, "structure_is_by_analogy": true}, {"formula": "RbNb3O8", "space_group": "Cmcm", "share_of_atoms": 0.052, "formation_energy_eV_per_atom": -2.852, "structure_is_by_analogy": true}], "energy_above_that_mixture_meV_per_atom": -38}, "structure": {"cell": {"a": 7.752, "b": 5.808, "c": 12.349}, "sites": [["Rb", "4c", 0.0092, 0.25, 0.2351], ["Rb", "4c", 0.1408, 0.25, 0.5819], ["Nb", "4c", 0.1302, 0.25, 0.9343], ["O", "4a", 0, 0, 0], ["O", "4c", 0.0292, 0.25, 0.8062], ["F", "4c", 0.2843, 0.25, 0.0821], ["F", "8d", 0.1883, 0.5171, 0.3919]], "relaxed_in": "r²SCAN", "before_relaxation": {"source": "a guess, made by putting other elements into another crystal's structure, and relaxing or resizing it with learned potentials", "space_group": "Pnma", "cell": {"a": 7.774, "b": 5.783, "c": 12.357}, "sites": [["Rb", "4c", 0.0121, 0.25, 0.2354], ["Rb", "4c", 0.141, 0.25, 0.5817], ["Nb", "4c", 0.1294, 0.25, 0.9336], ["O", "4a", 0, 0, 0], ["O", "4c", 0.0265, 0.25, 0.806], ["F", "4c", 0.2841, 0.25, 0.0813], ["F", "8d", 0.1903, 0.515, 0.3909]]}}, "notes_on_the_results": {"notes": ["Through its 3 O and 3 F, Nb shares corners with 2 Nb (Nb–O–Nb 180°). That count leaves out Rb.", "The relaxed crystal is itself among the listed phases, one built by analogy with a form of K₂NbO₂F₃.", "No moments survive from a start with parallel spins.", "The band gap is direct, at the zone-boundary point k = (0.5, 0, 0.5). The valence bands are as high at Γ, to within 0.01 eV. The conduction bands are as low at the zone-boundary point k = (0.5, 0, 0), to within 0.01 eV. Here k is in the reciprocal axes of the conventional cell."]}, "run_times": {"relaxation_and_ground_state": ["The learned potential PET-MAD, first guess at the structure, which DFT may not use (32 atoms): 15 s on 4 vCPUs (AMD EPYC).", "r²SCAN single point (32 atoms, 16 k-points, spin-polarised): 23 s on 4 vCPUs (Intel Xeon).", "r²SCAN single point (32 atoms, 105 k-points): 23 s on 16 vCPUs (Intel Xeon).", "r²SCAN relaxation (32 atoms, 16 k-points, 6 steps): 15 s on 16 vCPUs (Intel Xeon).", "r²SCAN single point with band energies, 2 runs (32 atoms, 16 k-points): 19 s (bands at 21 k-points) and 22 s (bands at 59 k-points) on 16 vCPUs (Intel Xeon).", "Together these used 24 vCPU-minutes."]}}